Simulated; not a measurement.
{"formula": "V4OF11", "space_group": "P1", "property": "electric field gradients and quadrupole couplings", "method": {"name": "r²SCAN+U (U = 1 eV on V)", "program": "dft", "known_error": "In our tests on 74 crystals, none a known magnet or with a U, 83 quadrupole couplings lay typically 10% from the measured ones, but small ones can be far off, and in four salts with nearly degenerate d orbitals Fe's Mössbauer splittings were mostly 1.6 to 3 times too large."}, "notes": ["The gradients are for atoms at rest. Vzz is the tensor's principal value of largest size. A coupling is the size of eQVzz/h, for the isotope's tabulated quadrupole moment Q (Stone, IAEA, INDC(NDS)-0833, 2021). A site's number counts its element's sites in the structure's order.", "The gradients are those of the magnetic state, whose order, uneven filling of the orbitals or slight distortion can give a site a gradient or an asymmetry that the structure's symmetry forbids. Where it makes a site's atoms differ, the largest is given. An NQR line leaves out the hyperfine field of that order, which would split it.", "The remaining notes are on the crystal's structure and ground state.", "In our tests on five chlorides and bromides, the gap in r²SCAN with a U was up to 1.5 eV too narrow. We have tested no fluoride, whose gap may be several eV too narrow.", "r²SCAN+U can choose the wrong magnetic order, or give one to a crystal that really has none."], "caution": "The crystal's structure or ground state is in some doubt; see the notes after the results.", "values": {"sites": {"V1": {"Vzz_1e21_V_per_m2": -8.8, "asymmetry": 0.38, "Vzz_axis": "at 80° to its shortest bond (to F)", "isotope": "51V", "quadrupole_coupling_size_MHz": 11.1, "highest_NQR_line_MHz": 2.34}, "V2": {"Vzz_1e21_V_per_m2": -10.2, "asymmetry": 0.29, "Vzz_axis": "at 77° to its shortest bond (to F)", "isotope": "51V", "quadrupole_coupling_size_MHz": 12.8, "highest_NQR_line_MHz": 2.71}, "V3": {"Vzz_1e21_V_per_m2": -1.19, "asymmetry": 0.2, "Vzz_axis": "at 13° to its shortest bond (to O)", "isotope": "51V", "quadrupole_coupling_size_MHz": 1.5, "highest_NQR_line_MHz": 0.32}, "V4": {"Vzz_1e21_V_per_m2": -9.02, "asymmetry": 0.29, "Vzz_axis": "at 80° to its shortest bond (to F)", "isotope": "51V", "quadrupole_coupling_size_MHz": 11.3, "highest_NQR_line_MHz": 2.41}, "O": {"Vzz_1e21_V_per_m2": -0.63, "asymmetry": 0.46, "isotope": "17O", "quadrupole_coupling_size_MHz": 0.391, "highest_NQR_line_MHz": 0.113}, "F1": {"Vzz_1e21_V_per_m2": 10.2, "asymmetry": 0.17}, "F2": {"Vzz_1e21_V_per_m2": 9.81, "asymmetry": 0.17}, "F3": {"Vzz_1e21_V_per_m2": 10.7, "asymmetry": 0.07}, "F4": {"Vzz_1e21_V_per_m2": 9.4, "asymmetry": 0.22}, "F5": {"Vzz_1e21_V_per_m2": 11.3, "asymmetry": 0.25}, "F6": {"Vzz_1e21_V_per_m2": 10.5, "asymmetry": 0.28}, "F7": {"Vzz_1e21_V_per_m2": 9.46, "asymmetry": 0.16}, "F8": {"Vzz_1e21_V_per_m2": 11.0, "asymmetry": 0.24}, "F9": {"Vzz_1e21_V_per_m2": 9.71, "asymmetry": 0.06}, "F10": {"Vzz_1e21_V_per_m2": 9.86, "asymmetry": 0.17}, "F11": {"Vzz_1e21_V_per_m2": 10.1, "asymmetry": 0.19}}}, "structure": {"cell": {"a": 5.057, "b": 5.359, "c": 7.389, "alpha": 93.28, "beta": 90.02, "gamma": 90.48}, "sites": [["V", "1a", 0, 0, 0], ["V", "1a", -0.0017, 0.0002, 0.5007], ["V", "1a", 0.4717, 0.4816, 0.506], ["V", "1a", 0.5008, 0.5011, 0.0008], ["O", "1a", 0.222, 0.2933, 0.545], ["F", "1a", 0.108, 0.9891, 0.2499], ["F", "1a", 0.1914, 0.6834, 0.9418], ["F", "1a", 0.296, 0.7971, 0.5584], ["F", "1a", 0.3099, 0.1828, 0.9425], ["F", "1a", 0.389, 0.5013, 0.2496], ["F", "1a", 0.6133, 0.5055, 0.7508], ["F", "1a", 0.689, 0.8199, 0.057], ["F", "1a", 0.7057, 0.2017, 0.4402], ["F", "1a", 0.7839, 0.6939, 0.4513], ["F", "1a", 0.81, 0.3177, 0.0568], ["F", "1a", 0.887, 0.0044, 0.7498]], "relaxed_in": "r²SCAN+U (U = 1 eV on V)", "starting_structure": "a calculated one from the Materials Project"}, "ground_state": {"method": "r²SCAN+U", "program": "dft", "energy_above_hull_meV_per_atom": 1, "magnetic_order": "ferromagnetic"}, "notes_on_the_results": {"notes": ["By Löwdin's projections, V1's d orbitals hold 3.05 electrons, and dxy + dx²−y² − (dxz + dyz)/2 − dz² is −0.69, with z along the axis of Vzz; V2's d orbitals hold 3.05 electrons, and dxy + dx²−y² − (dxz + dyz)/2 − dz² is −0.65, with z along the axis of Vzz; V4's d orbitals hold 3.05 electrons, and dxy + dx²−y² − (dxz + dyz)/2 − dz² is −0.68, with z along the axis of Vzz. These counts move charge from anions to cations, so they compare only between sites with like neighbours, and to about 0.03 electron. A positive imbalance makes Vzz more positive, but uneven p orbitals, which aren't counted, often outweigh it.", "The remaining notes are on the crystal's structure and ground state.", "The electrons with a U may settle in several states, and this is the lowest that a search found in this cell."]}, "run_times": {"this_property": ["r²SCAN+U single point with electric field gradients (16 atoms, 192 k-points, spin-polarised): 93 s on 16 vCPUs (AMD EPYC).", "r²SCAN+U single point (16 atoms, 192 k-points, spin-polarised): 1.7 min on 16 vCPUs (AMD EPYC).", "Together these used 52 vCPU-minutes."]}}